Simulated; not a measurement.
{"formula": "SnSbSe3", "space_group": "P2_1/m", "property": "plasma frequency and Fermi velocity", "method": {"name": "r²SCAN+rVV10", "program": "The DFT code and BoltzTraP2 26.3.1", "known_error": "In our tests on 28 metals, its plasma frequencies missed the measured ones by 13% in the median and were mostly too high, most of all in the magnets Fe and FeSn, at 1.7 and 2.6 times the measured."}, "notes": ["BoltzTraP2 interpolated the bands from 1572 irreducible k-points. The sums over the Fermi surface are at 300 K, without spin–orbit coupling. The plasma frequency is Drude's, unscreened. All electrons are taken to have one mean free path λ, which isn't calculated. Correlations that make electrons heavier are left out."], "caution": "The crystal's structure or ground state is in some doubt; see the notes after the results.", "structure": {"cell": {"a": 6.93, "b": 3.993, "c": 9.661, "beta": 90.39}, "sites": [["Sn", "2e", 0.0813, 0.25, 0.1878], ["Sb", "2e", 0.4135, 0.25, 0.8027], ["Se", "2e", 0.0792, 0.25, 0.6496], ["Se", "2e", 0.4161, 0.25, 0.3517], ["Se", "2e", 0.7504, 0.25, 0.9983]], "relaxed_in": "r²SCAN+rVV10", "starting_structure": "a calculated one from the Alexandria database"}, "values": {"plasma_frequency_eV": 2.55, "rms_fermi_velocity_1e5_m_per_s": 3.66, "resistivity_times_mean_free_path_1e-16_ohm_m2": 30.3, "lowest_plasma_frequency_eV": 2.41, "highest_plasma_frequency_eV": 2.67, "resistivity_times_mean_free_path_along_best_axis_1e-16_ohm_m2": 29.0, "resistivity_times_mean_free_path_along_worst_axis_1e-16_ohm_m2": 31.2}, "ground_state": {"method": "r²SCAN+rVV10", "program": "dft", "energy_above_hull_meV_per_atom": 45, "magnetic_order": "none"}, "notes_on_the_results": {"notes": ["The plasma frequency is 2.67 eV at 12° from the normal to the bc plane, 2.55 along b and 2.41 at 12° from c, with a root mean square of 2.55. On their own k-mesh, these sums have 0.49 states per eV and atom at the Fermi level.", "The resistivity times λ is 29.0 × 10⁻¹⁶ Ω m² at 19° from [101], 30.7 along b and 31.2 along [10−1], with a harmonic mean of 30.3.", "The remaining notes are on the crystal's structure and ground state.", "Learned potentials relaxed some other structures of this formula and put them higher, and DFT didn't calculate them, so one may still be lower."]}, "run_times": {"this_property": ["r²SCAN+rVV10 single point with band energies, 7 runs (10 atoms, 168 k-points): from 12 s (bands at 80 k-points) to 71 s (bands at 1,572 k-points) on 16 vCPUs, summing to 3.1 min.", "BoltzTraP2, band interpolation and Boltzmann transport, 4 runs (10 atoms, 3 bands): from 2 s (80 irreducible k-points) to 10 s (1,572 irreducible k-points) on 4 vCPUs (Intel Xeon), summing to 18 s.", "Together these used 50 vCPU-minutes."]}}